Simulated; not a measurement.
{"formula": "SiC", "space_group": "R3m", "property": "surface energy and band edges", "of": {"face": "(0 1 -1 2)", "terminations": ["Si, with C (out of SiC) at 0.12 Å and Si at 0.72 Å beneath it as cut", "C, with Si at 0.12 Å, C at 0.40 Å, Si (out of SiC) at 0.52 Å and C at 0.73 Å beneath it as cut"]}, "method": {"name": "r²SCAN on a slab, with HSE06 for the band edges that are marked so", "program": "dft", "known_error": "In our tests on ten faces, ionisation energies were on average 0.4 eV off in HSE06 and 0.8 in r²SCAN, and up to 1.1 and 1.7 too low (MgO), and seven faces' affinities 0.3 and 0.4 eV off on average, and up to 0.9 and 1.2; the surface energy is untested."}, "notes": ["The band edges given are the crystal's own.", "Broken Si–C bonds may be left dangling, and a face that rebonds can have a far lower energy and other band edges.", "The surface stress is rough: in our test on one face of a metal, it went from 0.8 to 1.9 N/m with the mesh and the thickness.", "The cut isn't flat, but goes round some atoms.", "The cut breaks 14.0 Si–C (1.88 to 1.89 Å) bonds per nm², for the two new faces together.", "The slab's two sides differ, so its energy and stress are their means, and any pair of numbers is in the order of the terminations.", "The slab is bare and stoichiometric. A learned potential (PET-OMat) chose its cut and starting positions, from which r²SCAN relaxed it, with its middle held. A reconstruction may have been missed.", "The remaining notes are on the crystal's structure and ground state.", "The gap in r²SCAN is typically 20 to 30% too narrow, by our tests."], "caution": "Some of these results are doubtful; see the notes after them.", "structure": {"cell": {"a": 3.078, "c": 83.093}, "sites": [["Si", "3a", 0, 0, 0], ["Si", "3a", 0, 0, 0.0606], ["Si", "3a", 0, 0, 0.1213], ["Si", "3a", 0, 0, 0.2424], ["Si", "3a", 0, 0, 0.3031], ["Si", "3a", 0, 0, 0.4243], ["Si", "3a", 0, 0, 0.5152], ["Si", "3a", 0, 0, 0.6061], ["Si", "3a", 0, 0, 0.697], ["Si", "3a", 0, 0, 0.8182], ["Si", "3a", 0, 0, 0.8788], ["C", "3a", 0, 0, 0.0227], ["C", "3a", 0, 0, 0.0833], ["C", "3a", 0, 0, 0.144], ["C", "3a", 0, 0, 0.2652], ["C", "3a", 0, 0, 0.3258], ["C", "3a", 0, 0, 0.4471], ["C", "3a", 0, 0, 0.538], ["C", "3a", 0, 0, 0.6289], ["C", "3a", 0, 0, 0.7198], ["C", "3a", 0, 0, 0.8409], ["C", "3a", 0, 0, 0.9016]], "relaxed_in": "r²SCAN", "starting_structure": "a calculated one from the Materials Project", "slab": {"atoms": 132, "thickness_A": 16.0, "surface_cell": {"a": 3.08, "b": 27.75, "gamma": 90.0}}}, "values": {"mean_surface_energy_J_per_m2": 3.65, "ionisation_energy_eV": [5.82, 6.23], "electron_affinity_eV": [3.47, 3.88], "ionisation_energy_hse06_eV": [6.13, 6.58], "electron_affinity_hse06_eV": [3.25, 3.7], "work_function_eV": [4.81, 5.21], "mean_tensile_surface_stress_averaged_over_directions_N_per_m": -0.6, "outer_atoms_move_out_from_slab_middle_A": [{"Si": -0.2}, {"C": -0.16}]}, "measured": ["Measured on SiC (phase not stated): electron affinity 4 eV.", "Measured on SiC (4H, P63mc): electron affinity 3.7 eV (approximate).", "Measured on SiC (6H, P63mc): electron affinity 3.3 eV.", "Measured on SiC (4H, P63mc): electron affinity 3.17 eV.", "Measured on SiC (4H, P63mc): electron affinity 3.6 eV (300 K).", "Measured on SiC (phase not stated): ionisation energy 6.46 eV (p-type; sum of electron affinity and band gap).", "Measured on SiC (phase not stated): ionisation energy 6.5 eV (approximate value).", "Measured on SiC (cubic, F-43m): ionisation energy 7 eV (photoemission threshold).", "Measured on SiC (hexagonal, P63mc): mean surface energy 3 J/m².", "Measured on SiC (phase not stated): mean surface energy 2.8 J/m² (ceramic).", "Measured on SiC (phase not stated): work function 3.5 eV (apparent (Richardson) work function, thermionic emission).", "Measured on SiC (phase not stated): work function 3.5 eV (effective Richardson value, thermionic emission).", "Measured on SiC (alpha, P63mc): work function 4.6 eV (300 K).", "Measured on SiC (hexagonal (listed as wurtzite), P63mc): work function 4.4 eV.", "Measured on SiC (4H, P63mc): work function 4.5 eV."], "ground_state": {"method": "r²SCAN", "program": "dft", "energy_above_hull_meV_per_atom": 0, "magnetic_order": "none"}, "notes_on_the_results": {"notes": ["The slab has no gap, because its faces have states of their own or charge passes between them. Moments or a larger reconstruction could open a gap and lower the energy.", "HSE06 was run on a mesh that is coarse for a slab with no gap, so its band edges are less sure."]}, "run_times": {"this_property": ["The learned potential PET-OMat, first guess at the structure, which DFT may not use (22 atoms): 10 s on 4 vCPUs (AMD EPYC).", "The learned potential PET-OMat, screening and relaxations of candidate slabs, 5 runs: from 58 s (at most 128 atoms, 1 face) to 4.8 min (at most 128 atoms, 10 faces) on 16 vCPUs, summing to 12 min.", "r²SCAN relaxation in a fixed cell, 8 runs (cell with vacuum): from 57 s (88 atoms, 6 k-points, 7 steps) to 4.6 min (132 atoms, 24 k-points, 5 steps) on 16 vCPUs (Intel Xeon), summing to 23 min.", "r²SCAN single point, 18 runs: from 18 s (44 atoms, 49 k-points, cell with vacuum) to 5.8 min (132 atoms, 36 k-points, cell with vacuum) on 16 vCPUs (Intel Xeon), summing to 44 min.", "r²SCAN single point, 4 runs (22 atoms): from 17 s (49 k-points) to 1.7 min (264 k-points) on 4 vCPUs (Intel Xeon), summing to 3.0 min.", "r²SCAN single point with band energies (242 atoms, 12 k-points, bands at 14 k-points, cell with vacuum): 18 min on 16 vCPUs (Intel Xeon).", "r²SCAN single point with band energies, 2 runs (22 atoms, bands at 1 k-point): 14 s (49 k-points) and 15 s (64 k-points) on 4 vCPUs (Intel Xeon).", "HSE06 single point with band energies (22 atoms, 64 k-points, bands at 1 k-point): 33 s on 16 vCPUs (Intel Xeon).", "HSE06 single point, 3 runs (cell with vacuum): from 4.0 min to 6.4 min (both of those: 88 atoms, 7 k-points) on 16 vCPUs (Intel Xeon), summing to 17 min.", "Together these used 31 vCPU-hours.", "These runs were for 4 cuts of its faces together."]}}